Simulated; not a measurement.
{"formula": "Bi2MnBr8", "space_group": "C2/m", "property": "magnetic ground state among collinear orders", "method": {"name": "r²SCAN+U+rVV10 (U = 1.7 eV on Mn)", "program": "dft", "known_error": "On oxides and halides with a U in our tests, it told rightly whether a magnet has a net moment or is an antiferromagnet in 158 of 184, missed measured ordered moments by 0.3 μB on average, and gave an order to 10 of 11 that really have none. Its competing phases and elements may have used any of our builds. Put on one zero, their energies agreed within 0.13 meV per atom in nine of ten, but about one magnetic run in fifty ended in another state."}, "notes": ["The moments are spins alone, and a site's is that within a sphere whose radius is about 0.4 of its atom's shortest bond.", "A label such as Br4 counts that element's sites, in the structure's order.", "The values with spin–orbit coupling rest on a further run, with no atom moved and the spins started along c. All the others leave it out.", "In our tests on five chlorides and bromides, the gap in r²SCAN with a U was up to 1.5 eV too narrow.", "With spin–orbit coupling a gap in r²SCAN+U+rVV10 is usually too narrow, so it needn't be nearer the real one than the gap without."], "caution": "Some of these results are doubtful; see the notes after them.", "values": {"magnetic_order": "ferromagnetic", "kind_of_order_is_decided_in_this_method": false, "net_moment_μB_per_formula_unit": 5.0, "magnetisation_T": 0.18, "site_moments_μB": {"Mn": 4.55, "Br4": 0.04}, "with_spin_orbit": {"sizes_of_spin_moments_μB": {"Mn": 4.55}, "net_spin_moment_μB_per_formula_unit": 5.0}, "without_it_on_the_same_k_points": {"sizes_of_spin_moments_μB": {"Mn": 4.55}, "net_spin_moment_μB_per_formula_unit": 5.0}, "list_of_orders": [{"order": "spins opposed in none of the Mn–Mn pairs at 3.89 Å, all at 9.10 Å and all at 9.54 Å", "energy_meV_per_magnetic_atom": -0.2}, {"order": "spins opposed in none of the Mn–Mn pairs at 3.89 Å, none at 9.10 Å and all at 9.54 Å", "energy_meV_per_magnetic_atom": -0.1}, {"order": "spins opposed in none of the Mn–Mn pairs at 3.89 Å, all at 9.10 Å and none at 9.54 Å", "energy_meV_per_magnetic_atom": 0.0}, {"order": "parallel spins", "energy_meV_per_magnetic_atom": 0}, {"order": "spins opposed in all of the Mn–Mn pairs at 3.89 Å, all at 9.10 Å and half at 9.54 Å", "energy_meV_per_magnetic_atom": 2.9}]}, "structure": {"cell": {"a": 18.685, "b": 3.888, "c": 9.104, "beta": 88.29}, "sites": [["Bi", "4i", 0.3422, 0, 0.7234], ["Mn", "2a", 0, 0, 0], ["Br", "4i", 0.0961, 0, 0.4731], ["Br", "4i", 0.1449, 0, 0.0241], ["Br", "4i", 0.2733, 0, 0.309], ["Br", "4i", 0.4939, 0, 0.2028]], "relaxed_in": "r²SCAN+U+rVV10 (U = 1.7 eV on Mn)", "starting_structure": "a calculated one from the Alexandria database"}, "ground_state": {"method": "r²SCAN+U+rVV10", "program": "dft", "energy_above_hull_meV_per_atom": 27}, "notes_on_the_results": {"notes": ["By their coarse meshes of k-points, the list's energies can be several meV off.", "The magnetic order is undecided, since the lowest states are too close to rank with confidence. One of them has opposed spins and no net moment, and the values are for another.", "No state is clearly lower than this one, of those found from 11 collinear starts. The list's distances and energies, per Mn, are from rougher runs with fewer k-points, on the structure relaxed from parallel spins. With the full k-points, and relaxed only where that promised a gain, the best other state lies 0.2 meV per Mn lower. That is so slight that parallel spins are shown by convention. In the rougher runs, an opposed order at +1.0 meV per Mn has a gap in r²SCAN+U+rVV10 that is 0.12 eV wider than parallel spins'. The list leaves out further states, from +1.0 up."]}}